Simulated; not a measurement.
{"formula": "CuAsS", "space_group": "Pnma", "property": "dilute substitutional solute", "of": {"solute": "V"}, "method": {"name": "r²SCAN supercell, relaxed in a fixed cell and corrected for its strain", "program": "dft", "known_error": "In pure non-magnetic metals, plain r²SCAN missed 22 measured heats of solution by 0.13 eV on average and up to 0.5, 32 changes of volume by 0.6 Å³ and up to 3.8, with transition metals' the worst, and 18 bindings with a vacancy by 0.07 eV and up to 0.2, and all three heats at saturation were 0.3 to 0.7 eV too high; no compound was checked."}, "notes": ["One atom of V took the place of one of Cu or As or S in a supercell of 48 atoms that repeats every 9.3 Å, and the atoms were relaxed in the fixed cell. Each of three unlike sites was calculated.", "The remaining notes are on the crystal's structure and ground state.", "r²SCAN puts Cu's and Ag's filled d levels too high, so such a compound's gap is typically 0.6 to 1.1 eV too narrow, and can close."], "caution": "Some of these results are doubtful; see the notes after them.", "structure": {"cell": {"a": 11.34, "b": 3.77, "c": 5.41}, "sites": [["Cu", "4c", 0.1741, 0.25, 0.0672], ["As", "4c", 0.0134, 0.25, 0.3487], ["S", "4c", 0.3318, 0.25, 0.3273]], "relaxed_in": "r²SCAN", "starting_structure": "a measured one from the Crystallography Open Database"}, "values": {"replaces": "Cu", "heat_of_solution_from_its_element_eV": 0.0, "chemical_potential_of_the_replaced_atom_for_that_heat_from_its_element_eV": -0.17, "heat_of_solution_at_saturation_eV": 3.05, "change_of_volume_Å3_per_solute_atom": 6.2, "solute_moment_μB": 2.1}, "ground_state": {"method": "r²SCAN", "program": "dft", "energy_above_hull_meV_per_atom": 0, "magnetic_order": "none"}, "notes_on_the_results": {"notes": ["Its heat of solution on Cu is 0.00 eV, counted from bcc V (space group Im-3m). That is for the growth of the host that favours the solute most, with a chemical potential, counted from the element at 0 K, of −0.17 eV for Cu, in equilibrium with elemental As and solid Cu₉As₄S₁₂ (structure by analogy). The heat would be 0.15 eV on As and 1.49 eV on S, in the growth that favours each. So those differences needn't be site preferences. The V prefers the site of Cu to that of As by 0.21 eV where the host is grown poorest in Cu, the site of As to that of Cu by 0.03 eV where it is poorest in As, and the site of Cu to that of As by 0.02 eV where it is poorest in S. At saturation the heat on Cu is 3.05 eV, with chemical potentials, counted from the elements at 0 K, of −3.00 eV for V and −0.12 eV for Cu, in equilibrium with elemental As and solid Cu₃VS₄ from the Materials Project. The higher the heat at saturation, the less dissolves.", "With the V on Cu, relaxing moves the nearest atoms: 3 S by 0.04 to 0.23 Å outwards; 1 As by 0.02 Å inwards. The V ends 0.22 Å off the site, and as nearest neighbours has 3 S at 2.34 Å and 1 As at 2.54 Å. By the cell's stress and the host's bulk modulus, each atom of V would swell the crystal by 6.2 Å³, or 32% of a mean atom's volume. The V has a moment of 2.10 μB. A real solute's may fluctuate or be screened, which this calculation can't show, and its size and heat depend on it. The cell has a net moment of 3.02 μB, along the solute's.", "On As the V would change the volume by −3.3 Å³, has a moment of 2.19 μB, and has 1 S at 2.32 Å, 2 As at 2.52 Å and 1 Cu at 2.71 Å. On S it would change the volume by +3.0 Å³, ends 2.48 Å off the site, has next to no moment, and has 2 S at 2.29 to 2.38 Å and 3 As at 2.34 to 2.58 Å.", "No site between the atoms was calculated. Each cell was relaxed again after the V had been pushed 0.3 Å off its place, so that no symmetry could hold it. That lowered the cell's energy by 0.41 eV for the lone V on S, and the results above are for that form. A lower form may still have been missed. Zero-point motion and the entropy of vibrations are left out.", "Only the neutral solute was calculated. The host's bands only touch or overlap slightly, so the real crystal may have a gap, and a charged solute may then cost less."]}, "run_times": {"this_property": ["Choice of a supercell: 2 s on 16 vCPUs (Intel Xeon).", "r²SCAN single point (12 atoms, 720 k-points): 18 s on 16 vCPUs (AMD EPYC).", "r²SCAN single point, 10 runs: from 13 s (12 atoms, 720 k-points) to 5.6 min (48 atoms, 180 k-points, spin-polarised) on 16 vCPUs (AMD EPYC), summing to 22 min.", "r²SCAN relaxation in a fixed cell, 15 runs (48 atoms, 16 k-points): from 40 s (5 steps) to 9.2 min (spin-polarised, 23 steps) on 16 vCPUs (AMD EPYC), summing to 39 min.", "Together these used 16 vCPU-hours.", "Its runs, timed or not, include those on the perfect crystal, but not any shared ones behind its elements' energies and its competing phases."]}}